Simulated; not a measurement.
{"formula": "BaErFe4O7", "space_group": "C2", "property": "band gap", "method": {"name": "HSE06, without phonons or spin–orbit coupling", "program": "our DFT code", "known_error": "In our tests on 44 magnetic insulators of 3d metals, HSE06 missed the measured gap, mostly an edge of absorption, by 0.7 eV on average, and was usually too wide."}, "notes": ["Whether the gap is direct is judged in the zone of the magnetic cell, which is twice as large as the crystal's primitive cell and folds its bands.", "Real 4f levels can lie within the gap, and absorb light below it.", "The remaining notes are on the crystal's structure and ground state.", "Er is calculated as trivalent, with its 4f electrons held in the core, so their moment and levels are left out. Its PAW file is pslibrary's, regenerated with an added f projector that was set by agreement with VASP.", "r²SCAN+U can choose the wrong magnetic order, or give one to a crystal that really has none.", "With a U, an order of the d orbitals can distort a crystal far more than it really does."], "caution": "The crystal's structure or ground state is in some doubt; see the notes after the results.", "values": {"band_gap_eV": 1.95, "gap_type": "indirect", "least_direct_gap_eV": 2.05, "sizes_of_the_largest_moments_within_atomic_spheres_μB": {"Fe": 3.59, "O": 0.22}}, "structure": {"cell": {"a": 8.521, "b": 9.357, "c": 6.022, "beta": 132.42}, "sites": [["Ba", "2a", 0, 0, 0], ["Er", "2b", 0, 0.7479, 0.5], ["Fe", "4c", 0.0233, 0.354, 0.7465], ["Fe", "4c", 0.2452, 0.6123, 0.2606], ["O", "2a", 0, 0.4788, 0], ["O", "2b", 0, 0.5038, 0.5], ["O", "2b", 0, 0.9839, 0.5], ["O", "4c", 0.2001, 0.2235, 0.4104], ["O", "4c", 0.2004, 0.7703, 0.9988]], "relaxed_in": "r²SCAN+U (U = 2.5 eV on Fe)", "starting_structure": "a calculated one from the Materials Project"}, "ground_state": {"method": "r²SCAN+U", "program": "our DFT code", "energy_above_hull_meV_per_atom": 47, "band_gap_eV": 1.23, "magnetic_order_without_4f_moments": "antiferromagnetic"}, "notes_on_the_results": {"notes": ["The remaining notes are on the crystal's structure and ground state.", "The crystal's relaxation began in space group I-4 with 13 atoms in the primitive cell, and didn't keep that symmetry.", "The lowest calculated mixture of competing phases rests on the fitted energy of Fe, with which that metal's compounds are usually off by 0.1 eV for each of its atoms, and seldom by over 0.3. Alloys and other metal-rich compounds of Fe are left out in r²SCAN+U, and one of them might lower the mixture."]}, "run_times": {"this_property": ["Our DFT code, HSE06 single point with band energies (26 atoms, 30 k-points, bands at 4 k-points, spin-polarised): 16 min on 16 vCPUs (AMD EPYC)."]}}